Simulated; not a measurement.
{"series": "surface segregation, as the crystal changes (dopant: Sb; its sublattice: anion sites; face: (0001)-2×2 with metal adatoms; cover: none)", "what_changes": "the crystal", "about": "These values are gathered from the members' own records, and the series may have further members that aren't given here. A pair of members is compared in the methods that have both. The methods disagree on it if two put it in opposite orders, each by more than any stated margin, and it's otherwise too close to tell if one is within that margin. Signs are counted likewise. A percentage is null where the mean size is within the margin. Agreement between methods doesn't show that they're right.", "quantities": [{"quantity": "the segregation energy from a deep layer to the lowest site in the outermost layer of the atoms that it replaces, with any cover left in place, in eV", "methods_and_checks": ["Plane-wave PAW DFT on slabs in the DFT code, with no zero-point terms. The structures were relaxed with r²SCAN+rVV10, and any other method is a single point on those. This sort of step missed our check against measurements. Against 6 measured segregation enthalpies on Si(001) and Ge(001), r²SCAN+rVV10 was off by 0.29 eV on average (53% of their mean size), and too low in 4. On the same structures the error was 0.30 eV (53%) in HSE06-D3(BJ), 0.26 eV (47%) in rev-vdW-DF2, 0.28 eV (51%) in RPBE. Of 9 differences over 0.3 eV between those cases, r²SCAN+rVV10 had the right sign in 8, and was off by 0.39 eV (72%) on average. The references are all one laboratory's, from growth that may not have reached equilibrium, and no compound was checked. RPBE has no dispersion term, so can put a state that dispersion binds, as it does a large adsorbed molecule, far too high. The methods' agreement is therefore also counted without it. "], "members": [{"member": "GaN", "note": "Its own record lists a doubt. The program warned of one of its states in HSE06-D3(BJ), rev-vdW-DF2 and RPBE.", "r²SCAN+rVV10": -3.44, "HSE06-D3(BJ)": -3.04, "rev-vdW-DF2": -3.36, "RPBE": -3.55}, {"member": "InN", "note": "Its own record lists a doubt.", "r²SCAN+rVV10": -2.13, "HSE06-D3(BJ)": -1.99, "rev-vdW-DF2": -2.07, "RPBE": -2.1}], "agreement": {"margin": 0.03, "all methods but RPBE": {"on_each_member's_sign": {"agree": 2, "disagree": 0}, "on_each_pair's_order": {"agree": 1, "disagree": 0}}, "all methods": {"on_each_member's_sign": {"agree": 2, "disagree": 0}, "on_each_pair's_order": {"agree": 1, "disagree": 0}}, "HSE06-D3(BJ) against r²SCAN+rVV10": {"on_each_member's_sign": {"agree": 2, "disagree": 0}, "on_each_pair's_order": {"agree": 1, "disagree": 0}, "mean_difference": 0.27, "mean_absolute_difference_as_percent_of_the_mean_size": 9.7, "mean_absolute_difference_in_changes_between_members_as_percent_of_their_mean_size": 19.8}, "rev-vdW-DF2 against r²SCAN+rVV10": {"on_each_member's_sign": {"agree": 2, "disagree": 0}, "on_each_pair's_order": {"agree": 1, "disagree": 0}, "mean_difference": 0.07, "mean_absolute_difference_as_percent_of_the_mean_size": 2.5, "mean_absolute_difference_in_changes_between_members_as_percent_of_their_mean_size": 1.5}, "RPBE against r²SCAN+rVV10": {"on_each_member's_sign": {"agree": 2, "disagree": 0}, "on_each_pair's_order": {"agree": 1, "disagree": 0}, "mean_difference": -0.04, "mean_absolute_difference_as_percent_of_the_mean_size": 2.5, "mean_absolute_difference_in_changes_between_members_as_percent_of_their_mean_size": 10.7}}}, {"quantity": "the segregation energy from a deep layer to the lowest site in the second outermost layer of the atoms that it replaces, with any cover left in place, in eV", "methods_and_checks": ["Plane-wave PAW DFT on slabs in the DFT code, with no zero-point terms. The structures were relaxed with r²SCAN+rVV10, and any other method is a single point on those. This sort of step missed our check against measurements. Against 6 measured segregation enthalpies on Si(001) and Ge(001), r²SCAN+rVV10 was off by 0.29 eV on average (53% of their mean size), and too low in 4. On the same structures the error was 0.30 eV (53%) in HSE06-D3(BJ), 0.26 eV (47%) in rev-vdW-DF2, 0.28 eV (51%) in RPBE. Of 9 differences over 0.3 eV between those cases, r²SCAN+rVV10 had the right sign in 8, and was off by 0.39 eV (72%) on average. The references are all one laboratory's, from growth that may not have reached equilibrium, and no compound was checked. RPBE has no dispersion term, so can put a state that dispersion binds, as it does a large adsorbed molecule, far too high. The methods' agreement is therefore also counted without it. "], "members": [{"member": "GaN", "note": "Its own record lists a doubt.", "r²SCAN+rVV10": -0.83, "HSE06-D3(BJ)": -0.84, "rev-vdW-DF2": -0.78, "RPBE": -0.8}, {"member": "InN", "note": "Its own record lists a doubt. The program warned of one of its states in rev-vdW-DF2 and RPBE.", "r²SCAN+rVV10": -0.51, "HSE06-D3(BJ)": -0.46, "rev-vdW-DF2": -0.56, "RPBE": -0.57}], "agreement": {"margin": 0.03, "all methods but RPBE": {"on_each_member's_sign": {"agree": 2, "disagree": 0}, "on_each_pair's_order": {"agree": 1, "disagree": 0}}, "all methods": {"on_each_member's_sign": {"agree": 2, "disagree": 0}, "on_each_pair's_order": {"agree": 1, "disagree": 0}}, "HSE06-D3(BJ) against r²SCAN+rVV10": {"on_each_member's_sign": {"agree": 2, "disagree": 0}, "on_each_pair's_order": {"agree": 1, "disagree": 0}, "mean_difference": 0.02, "mean_absolute_difference_as_percent_of_the_mean_size": 4.5, "mean_absolute_difference_in_changes_between_members_as_percent_of_their_mean_size": 18.8}, "rev-vdW-DF2 against r²SCAN+rVV10": {"on_each_member's_sign": {"agree": 2, "disagree": 0}, "on_each_pair's_order": {"agree": 1, "disagree": 0}, "mean_difference": 0.0, "mean_absolute_difference_as_percent_of_the_mean_size": 7.5, "mean_absolute_difference_in_changes_between_members_as_percent_of_their_mean_size": 31.2}, "RPBE against r²SCAN+rVV10": {"on_each_member's_sign": {"agree": 2, "disagree": 0}, "on_each_pair's_order": {"agree": 1, "disagree": 0}, "mean_difference": -0.015, "mean_absolute_difference_as_percent_of_the_mean_size": 6.7, "mean_absolute_difference_in_changes_between_members_as_percent_of_their_mean_size": 28.1}}}]}